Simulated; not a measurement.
{"property": "XPS core-level shifts at a defect", "host": "zinc-blende ZnS", "formula": "ZnS", "space_group": "F-43m", "defect": "Ag on a site of Zn next to a vacancy of Zn", "symbol": "Ag_Zn–v_Zn(-1)", "charge": -1, "series": ["Core-level shifts of Ag in zinc-blende ZnS", "Core-level shifts of the host's atoms around a guest on a site of Zn next to a vacancy of Zn in zinc-blende ZnS"], "method": "Every value is calculated by DFT, and not measured, in the plane-wave PAW program VASP 6.6.1. The cell has 216 sites, on a lattice from r²SCAN in our DFT code, with one mean-value k-point, a cutoff of 320 eV, a finer grid for the density than usual and the PAW files Ag, S_GW and Zn. The start is the lowest state of this charge in an earlier search of many sites, shapes and spins, in r²SCAN and HSE06. Its relaxation is in the meta-GGA r²SCAN, as a closed shell. That state's bonds, charges and core levels are used to choose at most three atoms, within 5.5 Å of the defect. On that structure, r²SCAN, the screened hybrid HSE06 and the GGA PBEsol give each one's binding energy as the difference of two total energies (ΔSCF), without and with a whole core hole. Its electron leaves the cell, the valence electrons relax, and the atoms and the other core electrons are held. The hole has no spin, and there is no spin–orbit coupling. Such an energy holds a constant of the PAW file, so only its shift is given, from a reference in the same supercell. Our own code aligns each cell with the perfect one by its far atoms' core levels, and takes out the potential of a charged defect's images, as Kumagai and Oba's point charges (Phys. Rev. B 89, 195205) in the crystal's calculated static permittivity. Bader charges are from critic2, with the smooth valence density summed in the whole density's basins, so they can differ from all-electron ones. The warm-ups start from neutral atoms' density, which in a charged cell draws a harmless warning from VASP's mixer (BRMIX).", "definitions": "A positive shift is to a higher binding energy. It's that between two peaks of one sample, with one Fermi level, in the limit of few defects. A defect that moves the Fermi level also moves all the peaks together, which isn't counted. A charged defect's own potential is counted, with no screening by free carriers or by a nearby defect of the other sign. The initial-state part is from the Kohn–Sham core level in the ground state, and the screening part is the rest, which is negative where the electrons screen the hole better than at the reference. The final state is the one that an SCF with a closed shell reached, and there are no satellites, widths or intensities. Few atoms lie beside a dilute defect, so a shift doesn't show that its peak could be seen. A small v is a vacancy.", "lab_check": "This method missed its lab check, whose mark was a mean miss of 25%. On 36 shifts of a host's atom with one or two known bonds changed, r²SCAN's mean miss was 0.63 eV, or 56% of the measured shifts' mean size (59% in HSE06 and 52% in PBEsol). Of the 34 that were measured at 0.3 eV or more, it gave 33 the right sign and 1 almost no shift, but it gave the smaller shift of Si–H in silicon the wrong sign. All are lines of O, C, Si, Ge or As, so no metal's line was checked, and none was measured at a lone defect in a bulk crystal. They are of the same bond at a surface, at an interface or in a film, where its strain, screening and charge differ. Our shift was too large in 13 of the 14 where our defect was charged (mostly O–H), and too small in 15 of the 22 where it was neutral. On 6 shifts between two forms of a guest, mostly in heavily doped or implanted samples, r²SCAN's mean miss was 2.55 eV (89%), with every sign right. Most of that miss is from two shifts in SiO₂ between forms of opposite charge, which it made about 2.5 times too large.", "known_error": "In our tests in r²SCAN, a cell about twice as large moved 35 shifts at 16 charged defects by a mean 0.02 eV (1.5% of their mean size) and at most 0.08, and 12 shifts at 6 neutral ones by a mean 0.04 eV (6%) and at most 0.15, at a deep defect in silicon. A cutoff of 600 eV with harder PAW files for the light elements moved 20 shifts by a mean 0.01 eV (0.7%). Like atoms' core levels in the perfect cells differ by up to 0.04 eV, and mostly by under 0.01, so a shift of under 0.1 eV means little. Searching 61 defects again, with three times the random moves, found a lower state at 7 of their 183 stable charges (4%).", "notes": ["In our tests on a few gas molecules, the frozen core of this PAW file for S made S 2p shifts about 6% larger than all-electron ΔSCF's in PySCF."], "lines": [{"line": "Ag 3d", "atom": "Ag1", "which": "the defect's own Ag", "neighbours_in_r²SCAN": "4 S at 2.46 to 3.08 Å", "Bader_charge_in_r²SCAN_e": 0.39, "against": "the line of Ag_Zn(-1) in the same crystal", "shift_eV": {"r²SCAN": 0.47, "HSE06": 0.48, "PBEsol": 0.41}, "agreement_between_methods": "The three methods agree on the sign. They span 0.07 eV, or 15% of their mean size.", "parts_in_r²SCAN_eV": {"initial_state": 0.36, "screening": 0.11}, "alignment_and_images_included_in_r²SCAN_eV": -0.03, "reference_sites_in_r²SCAN": [{"neighbours": "4 S at 2.49 Å", "Bader_charge_e": 0.37}]}, {"line": "S 2p", "atom": "S3", "which": "the S whose bonds the defect changes most, or one of several such, which is on or near a site of its own, 1.8 Å from the nearest part of the defect", "neighbours_in_r²SCAN": "1 S at 2.15 Å and 2 Zn at 2.38 Å", "Bader_charge_in_r²SCAN_e": -0.46, "against": "the line of S in the perfect crystal", "shift_eV": {"r²SCAN": 0.33, "HSE06": 0.43, "PBEsol": 0.24}, "agreement_between_methods": "The three methods agree on the sign. They span 0.19 eV, or 57% of their mean size.", "parts_in_r²SCAN_eV": {"initial_state": 0.43, "screening": -0.1}, "alignment_and_images_included_in_r²SCAN_eV": -0.3, "reference_sites_in_r²SCAN": [{"neighbours": "4 Zn at 2.33 Å", "Bader_charge_e": -0.94}]}, {"line": "Zn 2p", "atom": "Zn19", "which": "the Zn whose bonds the defect changes most, or one of several such, which is on or near a site of its own, 4.2 Å from the nearest part of the defect", "neighbours_in_r²SCAN": "3 S at 2.25 to 2.28 Å", "Bader_charge_in_r²SCAN_e": 0.91, "against": "the line of Zn in the perfect crystal", "shift_eV": {"r²SCAN": 0.43, "HSE06": 0.48, "PBEsol": 0.37}, "agreement_between_methods": "The three methods agree on the sign. They span 0.11 eV, or 26% of their mean size.", "parts_in_r²SCAN_eV": {"initial_state": 0.4, "screening": 0.03}, "alignment_and_images_included_in_r²SCAN_eV": -0.27, "reference_sites_in_r²SCAN": [{"neighbours": "4 S at 2.33 Å", "Bader_charge_e": 0.94}]}], "structure_in_r²SCAN": {"shape": "One Ag lies on a 4-fold site of Zn, with 4 S at 2.46 to 3.08 Å. A 4-fold site of Zn is empty, 3.77 Å from the Ag. Of the host's other atoms, these have drawn together: S–S from 3.81 to 2.15 Å. Of the host's other atoms, these have drawn apart: Zn–S from 2.33 to 3.58 Å.", "largest_force_eV_per_Å": 0.01, "triplet_above_the_closed_shell_at_this_structure_and_k_point_eV": 1.98, "nearest_and_most_shifted_atoms": {"columns": "atom, x, y and z (Å from the defect's middle), Bader charge (e), and initial-state shift (eV; Ag 3d, S 2p and Zn 2p) from its own site in the perfect crystal, or for one of the defect's own atoms from its reference", "rows": ["Ag1 1.331 -0.037 1.333 +0.39 +0.36", "S2 -2.076 1.510 -2.077 -0.49 +0.41", "S3 -0.558 1.500 -0.560 -0.46 +0.43", "S4 -2.643 -1.296 -0.018 -0.90 -1.34", "S5 -0.016 -1.298 -2.645 -0.90 -1.34", "S6 -0.132 -1.389 2.770 -0.90 -0.81", "S7 2.770 -1.388 -0.133 -0.90 -0.81", "S8 2.724 1.478 2.722 -0.90 -0.61", "Zn9 1.316 -2.635 4.032 +0.94 -0.45", "Zn10 -3.972 -0.058 1.325 +0.93 -0.60", "Zn11 4.033 -2.635 1.314 +0.94 -0.45", "Zn12 1.327 -0.059 -3.974 +0.93 -0.60", "Zn13 -1.221 2.771 -3.896 +0.93 -0.19", "Zn14 -3.895 2.771 -1.222 +0.93 -0.19", "Zn15 -3.941 -2.665 -1.238 +0.93 -0.55", "Zn16 -1.236 -2.666 -3.943 +0.93 -0.55", "Zn17 -1.422 -2.651 1.329 +0.93 -0.79", "Zn18 1.331 -2.652 -1.424 +0.93 -0.79", "Zn19 -4.260 -0.295 -4.261 +0.91 +0.40"]}, "references": {"Ag_Zn(-1)": "One Ag lies on a 4-fold site of Zn, with 4 S at 2.49 Å."}, "primitive_cell_Å": ["2.6951 -2.6951 0.0000", "-2.6951 0.0000 -2.6951", "2.6951 2.6951 0.0000"], "supercell_matrix": [[-3, 0, 3], [-3, 0, -3], [-3, -6, -3]], "nearest_image_Å": 16.2}, "run_times": ["r²SCAN relaxation in VASP, with core levels and a triplet's single point, 2 runs (215 to 216 atoms): 1,260 to 5,871 s each on 16 vCPUs (AMD EPYC, Intel Xeon).", "r²SCAN relaxation of the perfect cell in VASP, with core levels (216 atoms): 794 s on 16 vCPUs (Intel Xeon).", "r²SCAN single point in VASP, and its Bader charges in critic2, 3 runs (215 to 216 atoms): 1,105 to 1,267 s each on 16 vCPUs (AMD EPYC, Intel Xeon).", "r²SCAN single points without a core hole and with each, in VASP, from a semilocal warm-up, 4 runs (215 to 216 atoms): 1,325 to 3,434 s each on 16 vCPUs (AMD EPYC).", "HSE06 single point without a core hole, in VASP, from a semilocal warm-up, 3 runs (215 to 216 atoms): 3,442 to 4,058 s each on 16 vCPUs (AMD EPYC).", "HSE06 single point with a core hole, in VASP, from a semilocal warm-up, 6 runs (215 to 216 atoms): 3,766 to 4,926 s each on 16 vCPUs (AMD EPYC, Intel Xeon).", "PBEsol single points without a core hole and with each, in VASP, from a semilocal warm-up, 4 runs (215 to 216 atoms): 1,078 to 1,440 s each on 16 vCPUs (AMD EPYC, Intel Xeon).", "PBEsol single point without a core hole, in VASP, from a semilocal warm-up (216 atoms): 475 s on 16 vCPUs (AMD EPYC)."]}